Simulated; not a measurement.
{"material": "Ti3Ni4", "space_group": "R-3 (148)", "method": "Plane-wave PAW DFT in our DFT code, on a perfect, fully ordered crystal, which may really be disordered, or stable only at another pressure or temperature. The main method, r²SCAN, relaxed it at 0 K within its space group, and searched its primitive cell for a lower electronic or magnetic state. Its Fermi surface is in r²SCAN, PBEsol, LAK (the meta-GGA of Lebeda, Aschebrock and Kümmel) and HSE06, all from that structure and any moments, with no further search. Spin–orbit coupling is left out unless it's named. The interpolated bands were cut into sheets at a row of energies, for a thermal mean at 295 K, and Chambers's formula was summed over the electrons' semiclassical orbits on them, without magnetic breakdown. Except in any section on phonons, the scattering isn't calculated. Every state is assumed to have either the same mean free path λ or the same relaxation time, whose size then cancels from the weak-field Hall coefficient. In r²SCAN, PBEsol, LAK and HSE06 the sheets are the program's coarser ones, since the run with the usual ones failed. The Hall tensors for assumed scattering in r²SCAN, PBEsol, LAK and HSE06, at 295 K, and any bands' parts of them, come instead from further runs, in which our own code summed the weak-field limit of Chambers's formula over the sheets' triangles, with no orbits. Those sheets were cut at the usual accuracy.", "definitions": "The Hall tensor R is that of E = (R B) × J, and is negative for electrons. Its mean is a third of its trace. The Hall density is 1/|eR|, from that mean, and counts the carriers only for a single round pocket. ρλ is the resistivity times an equal path, and its mean is that of the mean conductivity. The Hall mobility is the size of the mean R over the mean resistivity, so in an anisotropic metal it mixes directions. It's left out where the anisotropy is extreme, or puts it above the mobility for every choice of axes. The ballistic conductance is per area of the named plane. x lies along a, y in the plane of a and b, and z at right angles to both.", "tests": "Our tests, as shares of a Hall tensor's largest component (or of 0.5e-10 m³/C, if that is more), for assumed scattering: in the main method, finer meshes and sheets moved about 4,000 metals' tensors at 0 K by a median 0.3%, about one in 100 by over 10%, and the worst by 56%. Our own sum over the triangles stands in for the orbits where the usual sheets failed, where ρλ differs over tenfold between directions, or where the tensors at 0 and 295 K lie very far apart. In PBEsol, VASP with BoltzTraP2 repeated 131 cells of up to 8 atoms within a median 2.5% for equal paths and 5% for equal times, though a tenth were over about 20% off, and the worst 73%. The finer settings moved the mean transverse magnetoresistance at 100 T nm by a median 0.3% of itself and up to 20%, where it's over 0.001%. HSE06's k-mesh is twice as coarse as the others', and neither it nor the phonons' meshes were tested.", "lab_check": "Our Hall coefficients missed their lab check, which was fixed beforehand for equal paths. In 15 nonmagnetic compounds at room temperature, two of them silicides and none an aluminide, the main method's differed from the measured ones by a median 59%, with one sign wrong, and 5 of 14 elements' signs were wrong too. For equal times the compounds' differed by 57%, with no sign wrong. With the phonons' own scattering they differed by 39%, with no sign wrong, in the 14 that gave a value. Most of the measurements are of films or were read off figures, and three doubtful ones were left out. Other studies of three of our worst misses, which we looked for only afterwards, differ from those used by up to tenfold and lie nearer to ours, so these figures may overstate our errors up to twofold.", "series": ["The Ni–Ti system: Hall coefficients"], "doubts": ["Some of these results are doubtful; see the notes after them."], "with_the_phonons'_scattering": "Its phonons weren't calculated, so its stability is unchecked too.", "Hall_coefficient_at_295_K_for_assumed_scattering_1e-10_m3_C": {"r²SCAN": {"equal_mean_free_paths": {"field along a": 2.46, "field along c": 2.57, "mean": 2.49}, "equal_relaxation_times": {"field along a": 2.08, "field along c": 1.26, "mean": 1.81}}, "PBEsol": {"equal_mean_free_paths": {"field along a": 2.81, "field along c": 2.26, "mean": 2.63}, "equal_relaxation_times": {"field along a": 2.36, "field along c": 1.64, "mean": 2.12}}, "LAK": {"equal_mean_free_paths": {"field along a": 2.27, "field along c": 1.8, "mean": 2.11}, "equal_relaxation_times": {"field along a": 1.78, "field along c": -0.231, "mean": 1.11}}, "HSE06": {"equal_mean_free_paths": {"field along a": 2.94, "field along c": 3.04, "mean": 2.97}, "equal_relaxation_times": {"field along a": 1.97, "field along c": 1.49, "mean": 1.81}}}, "its_mean_for_equal_paths": {"sign": "All 4 methods with a value have it positive, though they share that assumption.", "range_across_methods_1e-10_m3_C": 0.86, "as_percent_of_their_mean_size": 34.0}, "from_that_mean": {"r²SCAN": {"sign": "as of holes", "Hall_density_1e22_per_cm3": 2.5, "Hall_density_per_atom": 0.322, "Hall_mobility_for_each_nm_of_path_cm2_V_s": 1.46}, "PBEsol": {"sign": "as of holes", "Hall_density_1e22_per_cm3": 2.38, "Hall_density_per_atom": 0.305, "Hall_mobility_for_each_nm_of_path_cm2_V_s": 1.57}, "LAK": {"sign": "as of holes", "Hall_density_1e22_per_cm3": 2.96, "Hall_density_per_atom": 0.38, "Hall_mobility_for_each_nm_of_path_cm2_V_s": 1.18}, "HSE06": {"sign": "as of holes", "Hall_density_1e22_per_cm3": 2.1, "Hall_density_per_atom": 0.27, "Hall_mobility_for_each_nm_of_path_cm2_V_s": 1.71}}, "by_band_in_r²SCAN_for_equal_paths": {"about": "The bands near the Fermi level, upwards in energy, but for those with next to no part. Two that a screw axis sticks together on a face of the zone count as one.", "bands": [{"percent_of_the_conductivity": 2.3, "part_of_the_mean_Hall_coefficient_1e-10_m3_C": 0.849}, {"percent_of_the_conductivity": 11.5, "part_of_the_mean_Hall_coefficient_1e-10_m3_C": 2.31}, {"percent_of_the_conductivity": 41.3, "part_of_the_mean_Hall_coefficient_1e-10_m3_C": 1.12}, {"percent_of_the_conductivity": 44.9, "part_of_the_mean_Hall_coefficient_1e-10_m3_C": -1.78}, {"percent_of_the_conductivity": 0.0, "part_of_the_mean_Hall_coefficient_1e-10_m3_C": -0.01}]}, "magnetoresistance": {"about": "The rise of the resistivity in a field, in % and to no finer than 0.001, for equal paths. It depends only on the field times the path. A mean is over fields and currents along x, y and z. These values have no lab check.", "transverse_mean": {"r²SCAN": {"100 T nm": 2.9, "1000 T nm": 62.0}, "PBEsol": {"100 T nm": 2.8, "1000 T nm": 60.0}, "LAK": {"100 T nm": 3.0, "1000 T nm": 64.0}, "HSE06": {"100 T nm": 2.7, "1000 T nm": 58.0}}, "longitudinal_mean": {"r²SCAN": {"100 T nm": 1.7, "1000 T nm": 31.0}, "PBEsol": {"100 T nm": 1.6, "1000 T nm": 29.0}, "LAK": {"100 T nm": 1.8, "1000 T nm": 33.0}, "HSE06": {"100 T nm": 1.5, "1000 T nm": 29.0}}, "in_r²SCAN_at_100_T_nm": {"field along x": {"current along x": 1.9, "current along y": 3.6, "current along z": 2.8}, "field along y": {"current along x": 3.6, "current along y": 1.9, "current along z": 2.8}, "field along z": {"current along x": 2.4, "current along y": 2.4, "current along z": 1.2}}}, "Fermi_surface": {"r²SCAN": {"rho_lambda_1e-16_ohm_m2": {"along a": 20.4, "along c": 13.0, "mean": 17.1}, "mean_speed_1e5_m_s": 2.25, "ballistic_conductance_1e15_S_m2": {"(0001)": 0.524, "(10-10)": 0.393, "(11-20)": 0.39, "(10-11)": 0.497}}, "PBEsol": {"rho_lambda_1e-16_ohm_m2": {"along a": 20.1, "along c": 12.5, "mean": 16.7}, "mean_speed_1e5_m_s": 2.17, "ballistic_conductance_1e15_S_m2": {"(0001)": 0.54, "(10-10)": 0.399, "(11-20)": 0.397, "(10-11)": 0.511}}, "LAK": {"rho_lambda_1e-16_ohm_m2": {"along a": 21.3, "along c": 13.5, "mean": 17.9}, "mean_speed_1e5_m_s": 2.13, "ballistic_conductance_1e15_S_m2": {"(0001)": 0.503, "(10-10)": 0.377, "(11-20)": 0.374, "(10-11)": 0.476}}, "HSE06": {"rho_lambda_1e-16_ohm_m2": {"along a": 21.1, "along c": 12.9, "mean": 17.4}, "mean_speed_1e5_m_s": 2.99, "ballistic_conductance_1e15_S_m2": {"(0001)": 0.522, "(10-10)": 0.381, "(11-20)": 0.379, "(10-11)": 0.494}}}, "at_0_K": {"Hall_coefficient_1e-10_m3_C": {"r²SCAN": {"equal_mean_free_paths": {"field along a": 2.31, "field along c": 2.47, "mean": 2.36}, "equal_relaxation_times": {"field along a": 1.74, "field along c": 0.395, "mean": 1.29}}}, "largest_change_of_a_component_with_finer_meshes_and_sheets_in_r²SCAN": {"equal_mean_free_paths": {"1e-10_m3_C": 0.006, "percent_of_the_largest_component": 0.2}, "equal_relaxation_times": {"1e-10_m3_C": 0.011, "percent_of_the_largest_component": 0.6}}}, "copper_calculated_likewise": {"Hall_coefficient_at_295_K_1e-10_m3_C": {"with_the_phonons'_scattering": {"r²SCAN": -0.399, "PBEsol": -0.389, "RPBE": -0.477}, "equal_mean_free_paths": {"r²SCAN": -0.357, "PBEsol": -0.358, "LAK": -0.35, "HSE06": -0.375}, "equal_relaxation_times": {"r²SCAN": -0.452, "PBEsol": -0.453, "LAK": -0.444, "HSE06": -0.472}}, "transverse_magnetoresistance_at_100_T_nm_percent": {"r²SCAN": 0.027, "PBEsol": 0.027, "LAK": 0.027, "HSE06": 0.028}}, "structure_in_r²SCAN": {"conventional_cell": {"lengths_A": [11.1576, 11.1576, 5.0054], "angles_deg": [90.0, 90.0, 120.0]}, "primitive_vectors_A": [[5.5788, 3.2209, 1.6685], [-5.5788, 3.2209, 1.6685], [0.0, -6.4419, 1.6685]], "fractional_sites": [["Ti", 0.2607, 0.3947, 0.9986], ["Ti", 0.9986, 0.2607, 0.3947], ["Ti", 0.3947, 0.9986, 0.2607], ["Ti", 0.7393, 0.6053, 0.0014], ["Ti", 0.0014, 0.7393, 0.6053], ["Ti", 0.6053, 0.0014, 0.7393], ["Ni", 0.0, 0.0, 0.0], ["Ni", 0.5, 0.5, 0.5], ["Ni", 0.7597, 0.9196, 0.4423], ["Ni", 0.4423, 0.7597, 0.9196], ["Ni", 0.9196, 0.4423, 0.7597], ["Ni", 0.2403, 0.0804, 0.5577], ["Ni", 0.5577, 0.2403, 0.0804], ["Ni", 0.0804, 0.5577, 0.2403]]}, "notes_on_the_results": {"doubts": ["In HSE06 the program warned of a possible lower state, with a gap or unpaired spins, though true metals can get that warning too. None was searched for."]}, "run_times": ["r²SCAN relaxation of the crystal, with a search for lower electronic states, in our DFT code (14 atoms): 886 s on 32 vCPUs (AMD EPYC 9755).", "r²SCAN Fermi sheets at 295 K, with their orbits in a magnetic field, in our DFT code, in which at least one calculation stopped for want of memory: 1,345 s on 16 vCPUs (Intel Xeon).", "r²SCAN Fermi sheets at 295 K, with their orbits in a magnetic field, in our DFT code (14 atoms): 77 s on 16 vCPUs (AMD EPYC 9R45).", "r²SCAN Fermi sheets at 0 K, with their orbits in a magnetic field, in our DFT code, 2 runs (14 atoms): 106 to 186 s each on 16 vCPUs (AMD EPYC, Intel Xeon).", "PBEsol Fermi sheets at 295 K, with their orbits in a magnetic field, in our DFT code, in which at least one calculation stopped for want of memory: 174 s on 16 vCPUs (AMD EPYC).", "PBEsol Fermi sheets at 295 K, with their orbits in a magnetic field, in our DFT code (14 atoms): 92 s on 16 vCPUs (AMD EPYC).", "LAK Fermi sheets at 295 K, with their orbits in a magnetic field, in our DFT code, in which at least one calculation stopped for want of memory: 276 s on 16 vCPUs (AMD EPYC).", "LAK Fermi sheets at 295 K, with their orbits in a magnetic field, in our DFT code (14 atoms): 114 s on 16 vCPUs (AMD EPYC).", "HSE06 Fermi sheets at 295 K, with their orbits in a magnetic field, in our DFT code, in which at least one calculation stopped for want of memory: 1,185 s on 16 vCPUs (Intel Xeon).", "HSE06 Fermi sheets at 295 K, with their orbits in a magnetic field, in our DFT code (14 atoms): 344 s on 16 vCPUs (Intel Xeon).", "r²SCAN Fermi sheets at 295 K, for the sum over their triangles, in our DFT code, 2 runs (14 atoms): 86 to 978 s each on 16 vCPUs (AMD EPYC).", "PBEsol Fermi sheets at 295 K, for the sum over their triangles, in our DFT code, 2 runs (14 atoms): 88 to 810 s each on 16 vCPUs (AMD EPYC, Intel Xeon).", "LAK Fermi sheets at 295 K, for the sum over their triangles, in our DFT code, 2 runs (14 atoms): 215 to 714 s each on 16 vCPUs (AMD EPYC, Intel Xeon).", "HSE06 Fermi sheets at 295 K, for the sum over their triangles, in our DFT code (14 atoms): 2,281 s on 16 vCPUs (AMD EPYC)."]}